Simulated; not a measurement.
{"formula": "Li2Fe(AsO4)(CO3)", "space_group": "P2_1/m", "property": "electric field gradients and quadrupole couplings", "method": {"name": "r²SCAN+U (U = 2.5 eV on Fe)", "program": "dft", "known_error": "In our tests on 74 crystals, none a known magnet or with a U, 83 quadrupole couplings lay typically 10% from the measured ones, but small ones can be far off, and in four salts with nearly degenerate d orbitals Fe's Mössbauer splittings were mostly 1.6 to 3 times too large."}, "notes": ["The gradients are for atoms at rest. Vzz is the tensor's principal value of largest size. A coupling is the size of eQVzz/h, for the isotope's tabulated quadrupole moment Q (Stone, IAEA, INDC(NDS)-0833, 2021). A site's number counts its element's sites in the structure's order.", "The gradients are those of the magnetic state, whose order, uneven filling of the orbitals or slight distortion can give a site a gradient or an asymmetry that the structure's symmetry forbids. Where it makes a site's atoms differ, the largest is given. An NQR line leaves out the hyperfine field of that order, which would split it.", "The remaining notes are on the crystal's structure and ground state.", "In our tests on oxides, the gap in r²SCAN with a U missed measured ones by 0.5 eV on average, and was about as often too wide as too narrow.", "r²SCAN+U can choose the wrong magnetic order, or give one to a crystal that really has none."], "structure": {"cell": {"a": 5.061, "b": 6.53, "c": 8.529, "beta": 93.19}, "sites": [["Li", "4f", 0.2074, 0.0138, 0.2946], ["Fe", "2e", 0.7853, 0.25, 0.1561], ["C", "2e", 0.7398, 0.25, 0.4476], ["As", "2e", 0.2773, 0.25, 0.9196], ["O", "2e", 0.1695, 0.25, 0.104], ["O", "2e", 0.5421, 0.25, 0.3421], ["O", "2e", 0.6125, 0.25, 0.9454], ["O", "2e", 0.707, 0.25, 0.5924], ["O", "2e", 0.9722, 0.25, 0.3898], ["O", "4f", 0.1691, 0.0469, 0.8157]], "relaxed_in": "r²SCAN+U (U = 2.5 eV on Fe)", "starting_structure": "a calculated one from the Materials Project"}, "values": {"sites": {"Li": {"Vzz_1e21_V_per_m2": 0.12, "asymmetry": 0.79, "isotope": "7Li", "quadrupole_coupling_size_MHz": 0.116, "highest_NQR_line_MHz": 0.064}, "Fe": {"Vzz_1e21_V_per_m2": 3.17, "asymmetry": 0.54}, "C": {"Vzz_1e21_V_per_m2": 3.19, "asymmetry": 0.27}, "As": {"Vzz_1e21_V_per_m2": 2.63, "asymmetry": 0.41, "Vzz_axis": "at 89° to its shortest bond (to O)", "isotope": "75As", "quadrupole_coupling_size_MHz": 19.8, "highest_NQR_line_MHz": 10.1}, "O1": {"Vzz_1e21_V_per_m2": 12.3, "asymmetry": 0.32, "isotope": "17O", "quadrupole_coupling_size_MHz": 7.61, "highest_NQR_line_MHz": 2.24}, "O2": {"Vzz_1e21_V_per_m2": 10.9, "asymmetry": 0.31, "isotope": "17O", "quadrupole_coupling_size_MHz": 6.75, "highest_NQR_line_MHz": 1.99}, "O3": {"Vzz_1e21_V_per_m2": 11.9, "asymmetry": 0.28, "isotope": "17O", "quadrupole_coupling_size_MHz": 7.36, "highest_NQR_line_MHz": 2.17}, "O4": {"Vzz_1e21_V_per_m2": -13.4, "asymmetry": 0.71, "isotope": "17O", "quadrupole_coupling_size_MHz": 8.29, "highest_NQR_line_MHz": 2.3}, "O5": {"Vzz_1e21_V_per_m2": 11.3, "asymmetry": 0.49, "isotope": "17O", "quadrupole_coupling_size_MHz": 6.98, "highest_NQR_line_MHz": 2.01}, "O6": {"Vzz_1e21_V_per_m2": 13.0, "asymmetry": 0.25, "isotope": "17O", "quadrupole_coupling_size_MHz": 8.02, "highest_NQR_line_MHz": 2.38}}}, "ground_state": {"method": "r²SCAN+U", "program": "dft", "energy_above_hull_meV_per_atom": 41, "magnetic_order": "antiferromagnetic"}, "notes_on_the_results": {"notes": ["By Löwdin's projections, As's p orbital along the axis of Vzz holds 0.67 electrons, and the two across it 0.66 each on average. These counts move charge from anions to cations, so they compare only between sites with like neighbours, and to about 0.03 electron. In our tests an imbalance of under 0.2 electron followed the gradient poorly."]}, "run_times": {"this_property": ["r²SCAN+U single point with electric field gradients (48 atoms, 72 k-points, spin-polarised): 3.0 min on 16 vCPUs (Intel Xeon).", "r²SCAN+U single point (48 atoms, 72 k-points, spin-polarised): 3.9 min on 16 vCPUs (Intel Xeon).", "Together these used 1.8 vCPU-hours."]}}